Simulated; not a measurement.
{"formula": "Ti3W", "space_group": "Cmcm", "property": "orbital make-up of the electronic states", "method": {"name": "r²SCAN, with Löwdin's projections of the states", "program": "our DFT code", "known_error": "In our tests on 61 crystals, our DFT code and VASP agreed within 0.05 eV on a centre and 1 point on a share nine times in ten, but another choice of orbitals often changes a share by 10 to 60% of itself, and typically moves a centre by 0.1 eV, or by 0.3 for an early metal's d and 0.7 for a metal's p."}, "notes": ["Our DFT code projects the states on free atoms' orbitals, made orthogonal by Löwdin's method, and our own script averages over energy, so counts and shares are approximate.", "A shell's centre is the mean energy of the middle 80% of its filled states, over all its element's atoms, and its marks are the means around their 10% and 90% points. Its count includes its share of the bonds, so a formally empty shell has one too.", "Energies are from the Fermi level, and states are counted down to −17 eV. A shell may have gaps between its marks, so its centre is a mean and needn't be a level. Weight in a distant band can pull a mark far out, and the centre too.", "Densities of states are of both spins, and are converged to about 5%, except beside narrow peaks and in dips. Those at the Fermi level are averaged over about 0.1 eV, so beside a steep edge they take in its tail.", "The rest of the states lies in shells that aren't named, such as most elements' outer s, or in no orbital, as between the atoms. Most metals' empty p shells aren't projected on, so their neighbours' counts and shares take in part of that weight.", "These states are calculated without spin–orbit coupling, which would split W 5d."], "values": {"filled_shells": {"Ti 3d": {"electrons_per_atom": 2.9, "centre_eV": -1.33, "lower_mark_eV": -3.0, "upper_mark_eV": -0.2}, "W 5d": {"electrons_per_atom": 5.3, "centre_eV": -1.71, "lower_mark_eV": -3.1, "upper_mark_eV": -0.5}}, "states_at_the_fermi_level_per_eV_per_atom": 1.41, "mean_states_per_eV_per_atom_in_ranges_from_the_fermi_level": {"−1.5 to 0 eV": 1.48, "−0.3 to 0 eV": 1.36, "0 to 0.3 eV": 1.47, "0 to 1.5 eV": 0.96}, "shares_at_the_fermi_level_percent": {"Ti 3d": 70, "W 5d": 14, "the rest": 16}, "states_at_the_fermi_level_per_eV_per_atom_of_its_element": {"Ti 3d": 1.32, "W 5d": 0.78}}, "structure": {"cell": {"a": 6.665, "b": 8.966, "c": 4.426}, "sites": [["Ti", "4c", 0, 0.1187, 0.25], ["Ti", "8g", 0.2273, 0.3778, 0.25], ["W", "4c", 0, 0.6369, 0.25]], "relaxed_in": "r²SCAN", "starting_structure": "a calculated one from the Open Quantum Materials Database"}, "ground_state": {"method": "r²SCAN", "program": "our DFT code", "energy_above_hull_meV_per_atom": 101, "magnetic_order": "none"}, "notes_on_the_results": {"notes": ["Within 1.5 eV of the Fermi level the density of states, per eV and atom and averaged over about 0.1 eV, is highest (1.73) at −0.90 eV. It stays above half of that from −1.58 to +0.88 eV. Within 1.5 eV of the Fermi level it is lowest (0.38) at +1.20 eV.", "The remaining notes are on the crystal's structure and ground state.", "Another structure of this formula, one from Alexandria in space group P2_1/m, lies 32 meV per atom below the crystal."]}, "run_times": {"this_property": ["Our DFT code, r²SCAN single point with density of states (8 atoms, 392 k-points, 2,160-point k-mesh for the density of states): 12 s on 16 vCPUs (AMD EPYC)."]}}